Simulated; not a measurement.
{"formula": "BaIr3Ga2", "space_group": "P6/mmm", "property": "Mössbauer parameters", "of": {"nucleus": "193Ir"}, "method": {"name": "r²SCAN", "program": "dft", "known_error": "These runs use's own PAW data, which differ from the ground state's."}, "notes": ["Spin–orbit coupling is left out, which can move the gradients at and beside Ir. In our tests it moved some heavy elements' by next to nothing, and Bi's in Bi₂Se₃ by over half."], "structure": {"cell": {"a": 5.74, "c": 3.86}, "sites": [["Ba", "1a", 0, 0, 0], ["Ir", "3g", 0.5, 0, 0.5], ["Ga", "2c", "1/3", "2/3", 0]], "relaxed_in": "r²SCAN", "starting_structure": "a calculated one from the Alexandria database"}, "values": {"sites": {"Ir": {"isomer_shift_mm_per_s": -0.25, "quadrupole_splitting_mm_per_s": -2.34, "Vzz_1e21_V_per_m2": -15.2, "asymmetry": 0.1, "Vzz_axis": "at right angles to c"}}}, "ground_state": {"method": "r²SCAN", "program": "dft", "energy_above_hull_meV_per_atom": 47, "magnetic_order": "none"}, "notes_on_the_results": {"notes": ["The parameters are for atoms at rest. Velocities are for the γ ray of 73 keV. The splitting has the sign of eQVzz, for the ground level's tabulated quadrupole moment Q of +751 mb (Stone, IAEA, INDC(NDS)-0833, 2021).", "At Ir, a coarser mesh of k-points changes the quadrupole splitting by 0.28 mm/s.", "By Löwdin's projections in the DFT code, Ir's d orbitals hold 8.13 electrons, and dxy + dx²−y² − (dxz + dyz)/2 − dz² is +0.31, with z along the axis of Vzz. These counts move charge from anions to cations, so they compare only between sites with like neighbours, and to about 0.03 electron. A positive imbalance makes Vzz more positive, but uneven p orbitals, which aren't counted, often outweigh it.", "The isomer shift is against Ir metal, from the density at the nucleus by a straight line that is fitted to the measured shifts of 7 sites. So few sites make the known error itself unsure, and five of them are complex ions, which we calculated in salts of our own choice."]}, "run_times": {"this_property": ["r²SCAN single point with electric field gradients (6 atoms, 4,116 k-points): 34 s on 4 vCPUs (Intel Xeon).", "r²SCAN single point with electric field gradients on a coarser k-mesh as a check (6 atoms, 2,057 k-points): 15 s on 4 vCPUs (Intel Xeon).", "r²SCAN single point (6 atoms, 1,053 k-points): 15 s on 4 vCPUs (AMD EPYC).", "Together these used 4.3 vCPU-minutes."]}}